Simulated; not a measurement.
{"formula": "NaS2", "space_group": "I-42d", "property": "point defect", "of": {"defect": "S vacancy", "site": ["S", "16e", 0.0325, 0.2531, 0.2968]}, "method": {"name": "r²SCAN supercell at one k-point, searched from several starting structures in PBEsol, corrected for its size, and set against HSE06's band edges", "program": "VASP 6.6.1, with our DFT code for the band edges and the permittivity, and pydefect 0.10.1 for the correction", "known_error": "Seven anion vacancies' levels were 0.6 eV from measured ones on average; formation energies were 0.5 eV off for Schottky and Frenkel pairs, nearly all in halides, and a like calculation of neutral oxygen vacancies was 0.8 eV off."}, "notes": ["Only the nearest neighbours are listed, so longer bonds may be left out.", "The remaining notes are on the crystal's structure and ground state.", "The gap in r²SCAN is typically 20 to 30% too narrow, by our tests."], "caution": "Some of these results are doubtful; see the notes after them.", "structure": {"cell": {"a": 9.622, "c": 11.714}, "sites": [["Na", "8c", 0, 0, 0.1747], ["Na", "8d", 0.2708, 0.25, 0.125], ["S", "16e", 0.0325, 0.2531, 0.2968], ["S", "16e", 0.1171, 0.6468, 0.6483]], "relaxed_in": "r²SCAN", "starting_structure": "a measured one from the Crystallography Open Database"}, "values": {"stable_charges": null, "transition_levels": null, "formation_energy_with_fermi_level_at_valence_band_top_eV": null, "formation_energy_with_fermi_level_in_mid_gap_eV": null}, "ground_state": {"method": "r²SCAN", "program": "our DFT code", "energy_above_hull_meV_per_atom": 0, "magnetic_order": "none"}, "notes_on_the_results": {"notes": ["Charges from +2 to −2 were calculated, in a supercell of 48 atoms whose images lie 9.6 Å apart. There, at one mean-value k-point, away from Γ, VASP relaxed ten defect structures with PBEsol, and then, with r²SCAN, the best at each charge that the defect held. A relaxation stops, often at its first step in the second functional, once it is predicted to gain under 4 meV more in the first or 8 meV in the second, and that gain is counted. One that runs out of steps may have up to 50 meV left. The size correction (after Kumagai and Oba) uses a static permittivity of 8.0 to 8.7 by axis. Of two sites it is on the one that is lowest at a charge of 0, by 0.01 eV in PBEsol. Its other charges were started only there, and on another site its levels may differ.", "The band edges are HSE06's, by our DFT code, 3.1 eV apart. Aligned by the mean electrostatic potential, HSE06's valence-band top lies 0.46 eV below r²SCAN's, and its conduction-band bottom 0.33 eV above r²SCAN's, whose gap is 2.31 eV with the supercell's settings. Unless it is said below, a deep level stays put while those edges move, so its depth changes by that edge's shift.", "The defect's levels aren't settled, since at a charge of −2 the whole cell rearranged. Started from the same rearrangement, the perfect supercell gains nothing that matters in PBEsol, so the rearrangement is the defect's own, and reaches too far for this cell.", "The study goes on without counting those runs of the defect, so none of the numbers below is settled. That leaves no calculated state at a charge of −2, though one there may be stable. It may lie far lower, so any formation energy below may be far too high, and any charge beyond those that were calculated is a guess. As the Fermi level rises through the gap, the defect's charge goes from +1 to 0, then −1. (+1/0) lies 0.71 eV above the valence-band top and 2.39 eV below the conduction-band bottom. (0/−1) lies 2.68 eV above the valence-band top and 0.41 eV below the conduction-band bottom.", "At a charge of 0, one S atom nearby moves 1.3 Å, to lie between two empty sites, and then has 1 S at 2.09 Å. At a charge of −1, with one unpaired electron and 78% of the atoms' spin on two S, one S atom nearby moves 1.3 Å, to lie between two empty sites, and then has 1 S at 2.09 Å. At a charge of +1, with one unpaired electron and 90% of the atoms' spin on three S, one S atom nearby moves 1.3 Å, to lie between two empty sites, and then has 1 S at 1.99 Å.", "Formation energy, not settled: 0.45 eV with the Fermi level in mid-gap (−0.25 eV at the valence-band top and 0.04 eV at the conduction-band bottom), under the conditions of growth that favour the defect most, with a chemical potential, counted from the element at 0 K, of −0.11 eV for S, in equilibrium with solid Na₂S₂ from the Materials Project. Under the conditions that favour it least, it costs 0.10 eV more. Where the energy is below zero, the defect would form until it had moved the Fermi level.", "At a charge of +1 the defect can capture an electron from the conduction-band bottom, which frees 2.39 eV. Its luminescence isn't settled, since its levels aren't, so these numbers are only for information. The atoms then move, by 3.6 amu^½ Å in mass-weighted distance, and give 0.55 eV to phonons, so the emission peaks at 1.83 eV. Of that relaxation, 0.20 eV is the correction for the cell's size, mostly for the ions' polarisation beyond it. The motion and its forces are only those within the cell. By the forces that set off that motion, the phonons' mean energy is 41 meV, and so the Huang–Rhys factor is 14. That makes the band 0.35 eV wide at half its height in the cold, and 0.44 eV at 300 K. The two states' parabolas cross 1.5 eV up, which is the classical barrier to capture without light. Any error in HSE06's gap passes into these energies.", "At a charge of −2 at least one starting structure didn't settle, or rearranged the whole cell, and is left out.", "These further numbers aren't settled. A state at a charge of −2 isn't counted, since the whole cell rearranged. If it is counted, then by r²SCAN's own states, at +2, +1, 0, −1 and −2, (0/−2) lies 0.64 eV below the conduction-band bottom."]}, "run_times": {"this_property": ["Our DFT code, r²SCAN single point (24 atoms, 16 k-points): 11 s on 4 vCPUs (Intel Xeon).", "Our DFT code, HSE06 single point with band energies (24 atoms, 16 k-points, bands at 5 k-points): 3.3 min on 16 vCPUs (Intel Xeon).", "Our DFT code, r²SCAN single point with band energies (24 atoms, 45 k-points, bands at 4 k-points): 13 s on 4 vCPUs (Intel Xeon).", "Our DFT code, r²SCAN DFPT Γ-point phonons, permittivity and Born charges with their ground state (24 atoms, 3×3×3 k-mesh, further k-points of its own for the field's response): 56 s on 16 vCPUs (Intel Xeon).", "pydefect, finite-size charge corrections, 13 runs: 2 to 3 s each on 4 vCPUs (AMD EPYC), summing to 29 s.", "Its runs, timed or not, include those on the perfect crystal, and any on an element, but not those behind its hull of competing phases."]}}